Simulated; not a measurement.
{"formula": "SrCeBr6", "space_group": "C2/m", "property": "refractive index and optical absorption", "method": {"name": "r²SCAN+rVV10 by independent particles, moved to HSE06's gap, without excitons, local fields, phonons or spin–orbit coupling", "program": "dft", "known_error": "In our tests on 54 crystals with direct gaps over 1.2 eV, it missed the refractive index measured below the gap by 3% on average, while Abbe numbers were about a quarter too high, and absorption near the edge was often only half the measured."}, "notes": ["Local fields would lower the index and the absorption most for light polarised perpendicular to its layers. In our tests on four layered semiconductors, that index less the one within the layers was 0.2 to 0.6 too high, so a large birefringence may be half the real one, and a small one many times too small or of the wrong sign. r²SCAN+rVV10 misplaces the f levels of Ce, so the transitions from or to them are unreliable.", "The onsets share the error of HSE06's gap. In our three tests on gaps that end in an empty f level, HSE06 without spin–orbit coupling lay 0 to 1.1 eV above the measured optical gap.", "Coordinates of k are in the reciprocal axes of the conventional cell.", "The remaining notes are on the crystal's structure and ground state.", "r²SCAN leaves the 4f electron of trivalent Ce at the Fermi level, which can make an insulator a metal. A partly filled 4f shell has several states in r²SCAN, and a calculation can end in one that is up to 0.1 eV per atom above the lowest.", "The gap of a halide in r²SCAN+rVV10 is typically 25 to 35% too narrow, by our tests."], "caution": "Some of these results are doubtful; see the notes after them.", "structure": {"cell": {"a": 7.297, "b": 11.535, "c": 7.164, "beta": 106.05}, "sites": [["Sr", "2a", 0, 0, 0], ["Ce", "2d", 0, 0.5, 0.5], ["Br", "4i", 0.2395, 0, 0.7169], ["Br", "8j", 0.2162, 0.332, 0.7446]], "relaxed_in": "r²SCAN+rVV10", "starting_structure": "a calculated one from the Alexandria database"}, "values": {"refractive_index_at_long_wavelengths": 1.94, "electronic_permittivity": 3.76, "refractive_index_at_589_nm": 2.1, "refractive_index_at_589_nm_by_polarisation": {"along b": 2.08, "at 39° from c": 2.1, "at 23° from a": 2.13}, "birefringence_at_long_wavelengths": 0.028, "birefringence_at_589_nm": 0.053, "abbe_number": null, "onset_of_direct_absorption_at_1_per_μm_eV": 2.56, "onset_above_band_gap_eV": 0.16, "onset_of_direct_absorption_at_10_per_μm_eV": 2.66, "direct_absorption_at_589_nm_per_μm": 0, "efficiency_of_an_ideal_solar_cell_0.5_μm_thick_by_direct_absorption_percent": 11.1}, "ground_state": {"method": "r²SCAN+rVV10", "program": "dft", "energy_above_hull_meV_per_atom": 49, "magnetic_order": "none"}, "notes_on_the_results": {"notes": ["Every transition is moved up by 1.12 eV, which makes the least direct gap 2.43 eV, as in HSE06. The band gap in HSE06 is 2.40 eV, and without phonons nothing is absorbed between the two.", "The transition across r²SCAN+rVV10's least direct gap, at the zone-boundary point k = (0, 0, 0.5), is forbidden or nearly so: its Kane energy 2|p|²/m is under 0.01 eV. No transition at that point up to 3.0 eV higher has a mean Kane energy of 1 eV.", "Some polarisation reaches 1 per μm at 2.53 eV, and at 2.61 eV all of them do, a spread of 0.09 eV. The first polarisation lies at 6° from a and the last along b, 90° apart.", "Up to 9 eV, the mean ε₂, smoothed by 0.1 eV, has peaks of 3.0 at 2.9 eV, 2.2 at 4.9 eV and 4.6 at 6.6 eV.", "The mean index rises by 0.3625 from 656 to 486 nm, for an Abbe number of 3.0, which doesn't count, since the crystal absorbs at or near those wavelengths.", "Sunlight (AM1.5G) offers 7.5 mA/cm² above the band gap of 2.40 eV, of which a film 500 nm thick on a mirror, with no reflection at its front, absorbs 5.7. With only the radiative loss of a perfect absorber with that gap, a film's efficiency would be 11.1%.", "Spin–orbit coupling, which is left out, narrows the least direct gap by 0.19 eV, and may move the onsets by as much.", "The remaining notes are on the crystal's structure and ground state.", "Another structure of this formula, one built by analogy with a form of SrUI₆, in space group C2/c, lies 7 meV per atom below the crystal.", "Its Ce comes out tetravalent, with no moment, which is doubtful in a compound without N, O, F or Cl: in our tests Ce was trivalent in all 30 such compounds that had a gap and a measured structure, though most of their formulas ask for that. So the real crystal, if it exists, may have moments on Ce, and then a narrower gap or none, whatever the method's usual error."]}, "run_times": {"this_property": ["HSE06 single point with band energies (8 atoms, 63 k-points, bands at 7 k-points): 6.8 min on 16 vCPUs (Intel Xeon).", "r²SCAN+rVV10 single point with independent-particle optics (8 atoms, 63 k-points, 99 bands, k·p interpolation between the k-points): 85 s on 4 vCPUs (Intel Xeon).", "r²SCAN+rVV10 single point with independent-particle optics (8 atoms, 63 k-points, 1 k-point for the optics, 32 empty bands): 54 s on 4 vCPUs (Intel Xeon).", "Together these used 2.0 vCPU-hours."]}}